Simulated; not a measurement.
{"series": "Rh(hfac)(CO)2* + O* → Rh(CO)2* + CF3C(O)2CHC(CF3)O* (hfac is hexafluoroacetylacetonate, C5HO2F6), on the clean faces of conductors", "what_changes": "the face", "about": "These values are gathered from the members' own records, and the series may have further members that aren't given here. A pair of members is compared in the methods that have both. The methods disagree on it if two put it in opposite orders, each by more than any stated margin, and it's otherwise too close to tell if one is within that margin. Signs are counted likewise. A percentage is null where the mean size is within the margin. Agreement between methods doesn't show that they're right.", "quantities": [{"quantity": "the reaction's energy, in eV", "methods_and_checks": ["Plane-wave PAW DFT. rev-vdW-DF2 made the structures and vibrations, from starts that learned potentials proposed, and r²SCAN+rVV10, optB88-vdW and RPBE are single points on those structures. optB88-vdW is close kin to rev-vdW-DF2, so their agreement shows little, and RPBE has no dispersion, so it binds large fragments too weakly. A star marks what is adsorbed. Each fragment is alone in its cell on a clean face, where a film that grows is crowded and rough. Energies are electronic, with no zero-point energy unless they say so. Against 9 binding energies of H, O and small molecules on Ru, Rh and Ir, derived from measurements, the mean absolute error was 0.33 eV (29% of the mean size) in rev-vdW-DF2, 0.49 (43%) in r²SCAN+rVV10, 0.33 (29%) in optB88-vdW and 0.29 (25%) in RPBE. In rev-vdW-DF2, all of them were too strong. RPBE's error is mostly that of NH₃ and two alkanes, which it binds too weakly or not at all. In rev-vdW-DF2, 7 differences between them of over 0.2 eV (0.61 on average) were 25% off, and 100% had the right sign. So rev-vdW-DF2 missed our pass mark (0.2 eV and 25%, with differences under 50% off and 85% right in sign). Trends between faces are barely tested. No measured case had a halogen, a precursor or a large ligand, or was on Mo or a compound. In all 26 whole reactions that were checked against tabulated enthalpies (of metal halides, carbonyls and RuO₄), all four methods put the way from the gaseous precursor to the film too far uphill, by a mean 1.6 to 1.9 eV a molecule (47% to 57% of the mean size). Their spread doesn't show this error, and how it's shared among the steps is unknown."], "members": [{"member": "Rh(100)", "rev-vdW-DF2": 0.77, "r²SCAN+rVV10": 0.89, "optB88-vdW": 0.77, "RPBE": 0.52}, {"member": "Rh(111)", "note": "Rh(CO)2* has a ligand that touches its Rh only by another atom than the usual C, which is 2.59 Å away.", "rev-vdW-DF2": 0.94, "r²SCAN+rVV10": 0.96, "optB88-vdW": 1.03, "RPBE": 0.76}, {"member": "Rh(211)", "rev-vdW-DF2": 0.49, "r²SCAN+rVV10": 0.23, "optB88-vdW": 0.68, "RPBE": 1.14}], "agreement": {"margin": 0.05, "all methods but RPBE": {"on_each_member's_sign": {"agree": 3, "disagree": 0}, "on_each_pair's_order": {"agree": 3, "disagree": 0}}, "all methods": {"on_each_member's_sign": {"agree": 3, "disagree": 0}, "on_each_pair's_order": {"agree": 1, "disagree": 2}}, "r²SCAN+rVV10 against rev-vdW-DF2": {"on_each_member's_sign": {"agree": 3, "disagree": 0}, "on_each_pair's_order": {"agree": 3, "disagree": 0}, "mean_difference": -0.04, "mean_absolute_difference_as_percent_of_the_mean_size": 18.2, "mean_absolute_difference_in_changes_between_members_as_percent_of_their_mean_size": 84.4}, "optB88-vdW against rev-vdW-DF2": {"on_each_member's_sign": {"agree": 3, "disagree": 0}, "on_each_pair's_order": {"agree": 3, "disagree": 0}, "mean_difference": 0.0933, "mean_absolute_difference_as_percent_of_the_mean_size": 12.7, "mean_absolute_difference_in_changes_between_members_as_percent_of_their_mean_size": 42.2}, "RPBE against rev-vdW-DF2": {"on_each_member's_sign": {"agree": 3, "disagree": 0}, "on_each_pair's_order": {"agree": 1, "disagree": 2}, "mean_difference": 0.0733, "mean_absolute_difference_as_percent_of_the_mean_size": 49.1, "mean_absolute_difference_in_changes_between_members_as_percent_of_their_mean_size": 200.0}}}, {"quantity": "the barrier, as the rise from the reactants to the highest of them, the top and the products, in eV", "methods_and_checks": ["Plane-wave PAW DFT. rev-vdW-DF2 made the structures and vibrations, from starts that learned potentials proposed, and r²SCAN+rVV10, optB88-vdW and RPBE are single points on those structures. optB88-vdW is close kin to rev-vdW-DF2, so their agreement shows little, and RPBE has no dispersion, so it binds large fragments too weakly. A star marks what is adsorbed. Each fragment is alone in its cell on a clean face, where a film that grows is crowded and rough. Energies are electronic, with no zero-point energy unless they say so. Against 15 barriers of small molecules on Ru, Rh, Ir and NiAl, derived from measurements (three are those of functionals that match molecular beams, one of them RPBE), the mean absolute error was 0.41 eV (46% of the mean size) in rev-vdW-DF2, 0.50 (55%) in r²SCAN+rVV10, 0.35 (39%) in optB88-vdW and 0.16 (18%) in RPBE. On average rev-vdW-DF2 put the 7 from the gas 0.56 eV (77%) too low, the 5 splittings on the surface 0.29 eV (31%) too low and the 3 recombinations 0.28 eV (22%) too high. In rev-vdW-DF2, 29 differences between them of over 0.2 eV (0.87 on average) were 58% off, and 86% had the right sign. So rev-vdW-DF2 missed our pass mark (0.2 eV and 25%, with differences under 50% off and 85% right in sign). RPBE met it. Trends between faces are barely tested. No measured case had a halogen, a precursor or a large ligand, or was on Mo or a silicide. In all 26 whole reactions that were checked against tabulated enthalpies (of metal halides, carbonyls and RuO₄), all four methods put the way from the gaseous precursor to the film too far uphill, by a mean 1.6 to 1.9 eV a molecule (47% to 57% of the mean size). Their spread doesn't show this error, and how it's shared among the steps is unknown."], "members": [{"member": "Rh(100)", "note": "On the lowest proposed path DFT couldn't converge this step's saddle, so the barrier is only an estimate, which may be too high or too low.", "rev-vdW-DF2": 1.18, "r²SCAN+rVV10": 1.37, "optB88-vdW": 1.13, "RPBE": 0.91}, {"member": "Rh(111)", "note": "Rh(CO)2* has a ligand that touches its Rh only by another atom than the usual C, which is 2.59 Å away. ", "rev-vdW-DF2": 1.3, "r²SCAN+rVV10": 1.33, "optB88-vdW": 1.33, "RPBE": 1.28}, {"member": "Rh(211)", "note": "On the lowest proposed path DFT couldn't converge this step's saddle, so the barrier is only an estimate, which may be too high or too low. ", "rev-vdW-DF2": 1.46, "r²SCAN+rVV10": 1.41, "optB88-vdW": 1.48, "RPBE": 1.56}], "agreement": {"margin": 0.05, "all methods but RPBE": {"on_each_member's_sign": {"agree": 3, "disagree": 0}, "on_each_pair's_order": {"agree": 1, "disagree": 0, "too_close_to_tell": 2}}, "all methods": {"on_each_member's_sign": {"agree": 3, "disagree": 0}, "on_each_pair's_order": {"agree": 1, "disagree": 0, "too_close_to_tell": 2}}, "r²SCAN+rVV10 against rev-vdW-DF2": {"on_each_member's_sign": {"agree": 3, "disagree": 0}, "on_each_pair's_order": {"agree": 1, "disagree": 0, "too_close_to_tell": 2}, "mean_difference": 0.0567, "mean_absolute_difference_as_percent_of_the_mean_size": 6.9, "mean_absolute_difference_in_changes_between_members_as_percent_of_their_mean_size": 85.7}, "optB88-vdW against rev-vdW-DF2": {"on_each_member's_sign": {"agree": 3, "disagree": 0}, "on_each_pair's_order": {"agree": 3, "disagree": 0}, "mean_difference": 0.0, "mean_absolute_difference_as_percent_of_the_mean_size": 2.5, "mean_absolute_difference_in_changes_between_members_as_percent_of_their_mean_size": 28.6}, "RPBE against rev-vdW-DF2": {"on_each_member's_sign": {"agree": 3, "disagree": 0}, "on_each_pair's_order": {"agree": 3, "disagree": 0}, "mean_difference": -0.0633, "mean_absolute_difference_as_percent_of_the_mean_size": 9.9, "mean_absolute_difference_in_changes_between_members_as_percent_of_their_mean_size": 132.1}}}]}